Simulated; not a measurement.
{"formula": "Ba6Se5", "space_group": "C2/m", "property": "electric field gradients and quadrupole couplings", "method": {"name": "r²SCAN+rVV10", "program": "dft", "known_error": "In our tests on 74 crystals, none a known magnet or with a U, 83 quadrupole couplings lay typically 10% from the measured ones, but small ones can be far off, and in four salts with nearly degenerate d orbitals Fe's Mössbauer splittings were mostly 1.6 to 3 times too large."}, "notes": ["The gradients are for atoms at rest. Vzz is the tensor's principal value of largest size. A coupling is the size of eQVzz/h, for the isotope's tabulated quadrupole moment Q (Stone, IAEA, INDC(NDS)-0833, 2021). A site's number counts its element's sites in the structure's order.", "The gradients are those of the magnetic state, whose order, uneven filling of the orbitals or slight distortion can give a site a gradient or an asymmetry that the structure's symmetry forbids. Where it makes a site's atoms differ, the largest is given. An NQR line leaves out the hyperfine field of that order, which would split it."], "caution": "Some of these results are doubtful; see the notes after them.", "values": {"sites": {"Ba1": {"Vzz_1e21_V_per_m2": 7.62, "asymmetry": 0.01, "Vzz_axis": "towards a neighbouring Se", "isotope": "137Ba", "quadrupole_coupling_size_MHz": 43.5, "highest_NQR_line_MHz": 21.7}, "Ba2": {"Vzz_1e21_V_per_m2": 7.71, "asymmetry": 0.01, "Vzz_axis": "towards a neighbouring Se", "isotope": "137Ba", "quadrupole_coupling_size_MHz": 44.0, "highest_NQR_line_MHz": 22.0}, "Se1": {"Vzz_1e21_V_per_m2": 1.3, "asymmetry": 0.01}, "Se2": {"Vzz_1e21_V_per_m2": 0.83, "asymmetry": 0.58}, "Se3": {"Vzz_1e21_V_per_m2": -1.02, "asymmetry": 0.09}}}, "structure": {"cell": {"a": 8.062, "b": 13.956, "c": 8.06, "beta": 109.45}, "sites": [["Ba", "4i", 0.2443, 0, 0.7546], ["Ba", "8j", 0.245, 0.1703, 0.2463], ["Se", "2a", 0, 0, 0], ["Se", "4g", 0, 0.3341, 0], ["Se", "4h", 0, 0.1668, 0.5]], "relaxed_in": "r²SCAN+rVV10", "starting_structure": "a calculated one from the Alexandria database"}, "ground_state": {"method": "r²SCAN+rVV10", "program": "dft", "energy_above_hull_meV_per_atom": 34, "magnetic_order": "ferromagnetic", "kind_of_order_is_decided_in_this_method": false}, "notes_on_the_results": {"notes": ["At Se1, Se2 and Se3, a coarser mesh of k-points may change the gradient by up to a quarter, or by 0.04 × 10²¹ V/m² where it is small.", "The remaining notes are on the crystal's structure and ground state.", "The magnetic order is undecided, since no order with opposed spins was tried. DFT often gives a metal weak moments that the real one lacks, so this one's may not be real."]}, "run_times": {"this_property": ["r²SCAN+rVV10 single point with electric field gradients, 2 runs (11 atoms, spin-polarised): 92 s (6×6×6 k-mesh) and 4.2 min (8×8×8 k-mesh) on 16 vCPUs (AMD EPYC)."]}}